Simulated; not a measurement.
{"formula": "La2Mg4RhCu", "space_group": "Amm2", "property": "orbital make-up of the electronic states", "method": {"name": "r²SCAN, with Löwdin's projections of the states", "program": "our DFT code", "known_error": "In our tests on 61 crystals, our DFT code and VASP agreed within 0.05 eV on a centre and 1 point on a share nine times in ten, but another choice of orbitals often changes a share by 10 to 60% of itself, and typically moves a centre by 0.1 eV, or by 0.3 for an early metal's d and 0.7 for a metal's p."}, "notes": ["Our DFT code projects the states on free atoms' orbitals, made orthogonal by Löwdin's method, and our own script averages over energy, so counts and shares are approximate.", "A shell's centre is the mean energy of the middle 80% of its filled states, over all its element's atoms, and its marks are the means around their 10% and 90% points. Its count includes its share of the bonds, so a formally empty shell has one too.", "Energies are from the Fermi level, and states are counted down to −12 eV, or −17 for La 5d. A shell may have gaps between its marks, so its centre is a mean and needn't be a level. Weight in a distant band can pull a mark far out, and the centre too.", "Densities of states are of both spins, and are converged to about 5%, except beside narrow peaks and in dips. Those at the Fermi level are averaged over about 0.1 eV, so beside a steep edge they take in its tail.", "The d shell of La is wide enough to take in part of the neighbours' states, so its weight in the filled states and at the Fermi level can be too high.", "The f shell of La is empty in the free atom, so its count is mixed in from other states, and its weight in the filled states and at the Fermi level depends much on the projection."], "caution": "Some of these results are doubtful; see the notes after them.", "structure": {"cell": {"a": 8.22, "b": 4.409, "c": 10.252}, "sites": [["La", "2a", 0, 0, 0], ["La", "2b", 0.5, 0, 0.1098], ["Mg", "4c", 0.1944, 0, 0.7096], ["Mg", "4c", 0.3016, 0, 0.3962], ["Rh", "2a", 0, 0, 0.2579], ["Cu", "2b", 0.5, 0, 0.8238]], "relaxed_in": "r²SCAN", "starting_structure": "a calculated one from the Open Quantum Materials Database"}, "values": {"filled_shells": {"La 5d": {"electrons_per_atom": 2.7, "centre_eV": -1.75, "lower_mark_eV": -3.7, "upper_mark_eV": -0.2}, "La 4f": {"electrons_per_atom": 0.2, "centre_eV": -1.39, "lower_mark_eV": -3.0, "upper_mark_eV": -0.2}, "Rh 4d": {"electrons_per_atom": 8.7, "centre_eV": -2.28, "lower_mark_eV": -3.0, "upper_mark_eV": -1.3}, "Cu 3d": {"electrons_per_atom": 9.8, "centre_eV": -3.22, "lower_mark_eV": -3.5, "upper_mark_eV": -2.8}}, "states_at_the_fermi_level_per_eV_per_atom": 0.51, "mean_states_per_eV_per_atom_in_ranges_from_the_fermi_level": {"−1.5 to 0 eV": 0.56, "−0.3 to 0 eV": 0.66, "0 to 0.3 eV": 0.47, "0 to 1.5 eV": 0.64}, "shares_at_the_fermi_level_percent": {"La 5d": 47, "Rh 4d": 7, "La 4f": 4, "Cu 3d": 1, "the rest": 40}, "states_at_the_fermi_level_per_eV_per_atom_of_its_element": {"La 5d": 0.96, "La 4f": 0.087, "Rh 4d": 0.29, "Cu 3d": 0.048}}, "ground_state": {"method": "r²SCAN", "program": "our DFT code", "energy_above_hull_meV_per_atom": 0, "magnetic_order": "none"}, "notes_on_the_results": {"notes": ["Within 1.5 eV of the Fermi level the density of states, per eV and atom and averaged over about 0.1 eV, is highest (0.93) at +1.45 eV. Within 1.5 eV of the Fermi level it is lowest (0.34) at −1.35 eV.", "The rest of the states lies in shells that aren't named, such as most elements' outer s, or in no orbital, as between the atoms. At the Fermi level it is so large that the named shells are a poor description. Most metals' empty p shells aren't projected on, so their neighbours' counts and shares take in part of that weight."]}, "run_times": {"this_property": ["Our DFT code, r²SCAN single point with density of states (8 atoms, 405 k-points, 2,048-point k-mesh for the density of states): 40 s on 16 vCPUs (AMD EPYC)."]}}